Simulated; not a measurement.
{"formula": "Zn3O(SO4)2", "space_group": "Cmcm", "property": "electric field gradients and quadrupole couplings", "method": {"name": "r²SCAN", "program": "dft", "known_error": "In our tests on 74 crystals, 83 quadrupole couplings of various elements lay typically 10% from the measured ones, and within 25% four times in five, though small ones can be far off."}, "notes": ["The gradients are for atoms at rest. Vzz is the tensor's principal value of largest size. A coupling is the size of eQVzz/h, for the isotope's tabulated quadrupole moment Q (Stone, IAEA, INDC(NDS)-0833, 2021). A site's number counts its element's sites in the structure's order.", "The remaining notes are on the crystal's structure and ground state.", "The gap in r²SCAN is typically 20 to 30% too narrow, by our tests."], "structure": {"cell": {"a": 14.119, "b": 7.375, "c": 6.653}, "sites": [["Zn", "4a", 0, 0, 0], ["Zn", "8g", 0.121, 0.2591, 0.25], ["S", "8g", 0.1463, 0.6956, 0.25], ["O", "4c", 0, 0.1257, 0.25], ["O", "8g", 0.0996, 0.5176, 0.25], ["O", "8g", 0.2492, 0.6677, 0.25], ["O", "16h", 0.1158, 0.2001, 0.5702]], "relaxed_in": "r²SCAN", "starting_structure": "a calculated one from the Materials Cloud three-dimensional crystals database, as copied in the data set Massive Atomic Diversity"}, "values": {"sites": {"Zn1": {"Vzz_1e21_V_per_m2": -14.0, "asymmetry": 0.02, "Vzz_axis": "towards a neighbouring O", "isotope": "67Zn", "quadrupole_coupling_size_MHz": 41.4, "highest_NQR_line_MHz": 12.4}, "Zn2": {"Vzz_1e21_V_per_m2": -4.72, "asymmetry": 0.73, "Vzz_axis": "towards a neighbouring O", "isotope": "67Zn", "quadrupole_coupling_size_MHz": 13.9, "highest_NQR_line_MHz": 3.85}, "S": {"Vzz_1e21_V_per_m2": -0.23, "asymmetry": 0.55, "isotope": "33S", "quadrupole_coupling_size_MHz": 0.39, "highest_NQR_line_MHz": 0.205}, "O1": {"Vzz_1e21_V_per_m2": -1.56, "asymmetry": 0.54, "isotope": "17O", "quadrupole_coupling_size_MHz": 0.965, "highest_NQR_line_MHz": 0.275}, "O2": {"Vzz_1e21_V_per_m2": 15.0, "asymmetry": 0.07, "isotope": "17O", "quadrupole_coupling_size_MHz": 9.3, "highest_NQR_line_MHz": 2.79}, "O3": {"Vzz_1e21_V_per_m2": 15.0, "asymmetry": 0.08, "isotope": "17O", "quadrupole_coupling_size_MHz": 9.3, "highest_NQR_line_MHz": 2.79}, "O4": {"Vzz_1e21_V_per_m2": 14.3, "asymmetry": 0.27, "isotope": "17O", "quadrupole_coupling_size_MHz": 8.88, "highest_NQR_line_MHz": 2.63}}}, "ground_state": {"method": "r²SCAN", "program": "dft", "energy_above_hull_meV_per_atom": 7, "magnetic_order": "none"}, "run_times": {"this_property": ["r²SCAN single point with electric field gradients (28 atoms, 120 k-points): 10 s on 16 vCPUs (AMD EPYC)."]}}